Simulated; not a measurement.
{"formula": "MnGa2Cl8", "space_group": "C2/m", "property": "magnetic ordering temperature, exchange couplings and magnons", "method": {"name": "r²SCAN+U+rVV10 (U = 1.7 eV on Mn) fit to collinear orders' energies, with a classical Monte Carlo", "program": "The DFT code and UppASD 6.0.2", "known_error": "On oxides and fluorides with a U it was mostly too low, and came within a quarter of the measured ordering temperature for 7 of 9 in our first test but only 1 of 11 in a second, where it gave 0.1 to 2 times the measured one, and it was far too high for a ferromagnetic iodide."}, "notes": ["The couplings are from the energies of collinear orders, with the relaxed crystal held. 10 runs were made, in cells of up to 22 atoms. The k-meshes have 16 to 18 points.", "The magnons are from linear spin-wave theory without anisotropy.", "The Curie–Weiss temperature is much rougher than an ordering temperature, and can have the wrong sign where couplings compete.", "A coupling's neighbours are the number of such pairs that an atom of its first site has, on average.", "With the same couplings, quantum spins S would have mean-field and Curie–Weiss temperatures (S + 1)/S times as large as these classical ones.", "With a U the couplings and magnons may still be too strong. Classical spins order too low, which can hide that in the temperature.", "The remaining notes are on the crystal's structure and ground state.", "In our tests on five chlorides and bromides, the gap in r²SCAN with a U was up to 1.5 eV too narrow.", "r²SCAN+U+rVV10 can choose the wrong magnetic order, or give one to a crystal that really has none."], "values": {"neel_temperature_K": 1.4, "mean_field_temperature_K": 2.1, "curie_weiss_temperature_K": -2.1, "model_keeps_the_order": true, "magnon_bandwidth_meV": 0.22, "fastest_magnon_speed_km_per_s": 0.15, "slowest_magnon_speed_km_per_s": 0.08, "mean_spins_with_what_they_induce_μB": {"Mn": 5.0}, "chief_couplings": [{"pair": "Mn–Mn", "distance_Å": 5.99, "neighbours": 2, "spins": "opposed", "J_meV": -0.14}, {"pair": "Mn–Mn", "distance_Å": 7.36, "neighbours": 4, "spins": "opposed", "J_meV": -0.06}, {"pair": "Mn–Mn", "distance_Å": 7.57, "neighbours": 2, "spins": "parallel", "J_meV": -0.01}, {"pair": "Mn–Mn", "distance_Å": 9.18, "neighbours": 4, "spins": "parallel", "J_meV": 0.0}]}, "structure": {"cell": {"a": 12.615, "b": 7.573, "c": 5.987, "beta": 94.26}, "sites": [["Mn", "2a", 0, 0, 0], ["Ga", "4i", 0.1815, 0, 0.6282], ["Cl", "4i", 0.1723, 0, 0.2595], ["Cl", "4i", 0.3451, 0, 0.7434], ["Cl", "8j", 0.0892, 0.2225, 0.7574]], "relaxed_in": "r²SCAN+U+rVV10 (U = 1.7 eV on Mn)", "starting_structure": "a calculated one, made by putting other elements into a structure from the Materials Project or the Crystallography Open Database and relaxing it with the learned potential PET-OMat"}, "ground_state": {"method": "r²SCAN+U+rVV10", "program": "dft", "energy_above_hull_meV_per_atom": 8, "magnetic_order": "antiferromagnetic"}, "notes_on_the_results": {"notes": ["They are fitted to E = −Σ J e·e over pairs of unit vectors, so a positive J favours parallel spins. There are 4 couplings, out to 9.2 Å, which take in those of longer bonds. The fit misses the energies by 0.00 meV per spin, where those energies span 0.54 meV per spin.", "All of one atom's couplings add up to: Mn +0.54 meV. In such a sum each counts as positive where it favours this order. In the model, parallel spins lie 0.54 meV per spin above this order, with the structure held.", "In the model this order is stable against every small turn, so no spiral, canting or other order lies lower.", "The remaining notes are on the crystal's structure and ground state.", "The crystal lies 8 meV per atom above another structure of this formula, one from Alexandria in space group C2/c."]}, "run_times": {"this_property": ["r²SCAN+U+rVV10 single point, 10 runs (22 atoms, spin-polarised): from 9 s to 16 s (both of those: 18 k-points) on 16 vCPUs (Intel Xeon), summing to 1.9 min.", "UppASD, classical Heisenberg Monte Carlo temperature scan with the model's ground state and spin waves (2 spins and 12 couplings per cell, supercells of some thousands of spins): 17 s on 16 vCPUs (Intel Xeon).", "Together these used 35 vCPU-minutes."]}}